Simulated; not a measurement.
{"series": "Hf adatoms on faces of Mo", "what_changes": "the face", "about": "These values are gathered from the members' own records, and the series may have further members that aren't given here. A pair of members is compared in the methods that have both. The methods disagree on it if two put it in opposite orders, each by more than any stated margin, and it's otherwise too close to tell if one is within that margin. Signs are counted likewise. A percentage is null where the mean size is within the margin. Agreement between methods doesn't show that they're right.", "quantities": [{"quantity": "barrier for hopping, in the easiest direction, in eV", "methods_and_checks": ["Plane-wave PAW in the DFT code. Sites and paths were searched on a learned potential that was corrected to each member's first method, and were converged in every semilocal one, while any hybrid's values are single points. A barrier for hopping is the highest saddle on the lowest route that was found from the adatom's lowest site to a copy of it, less that site's energy. On flat faces, mostly of metals, r²SCAN+rVV10's barriers have a median error of 26% against 87 measurements, which misses our mark of 20%."], "members": [{"member": "Mo(100)", "note": "Its own record lists a doubt.", "PBEsol": 0.978, "r²SCAN+rVV10": 0.876, "RPBE": 0.955}, {"member": "Mo(110)", "r²SCAN+rVV10": 0.357, "PBEsol": 0.356, "RPBE": 0.334}, {"member": "Mo(211)", "note": "Its own record lists a doubt.", "r²SCAN+rVV10": 0.431, "PBEsol": 0.438, "RPBE": 0.42}], "agreement": {"margin": 0.02, "all methods": {"on_each_member's_sign": {"agree": 3, "disagree": 0}, "on_each_pair's_order": {"agree": 3, "disagree": 0}}, "r²SCAN+rVV10 against PBEsol": {"on_each_member's_sign": {"agree": 3, "disagree": 0}, "on_each_pair's_order": {"agree": 3, "disagree": 0}, "mean_difference": -0.036, "mean_absolute_difference_as_percent_of_the_mean_size": 6.2, "mean_absolute_difference_in_changes_between_members_as_percent_of_their_mean_size": 16.6}, "RPBE against PBEsol": {"on_each_member's_sign": {"agree": 3, "disagree": 0}, "on_each_pair's_order": {"agree": 3, "disagree": 0}, "mean_difference": -0.021, "mean_absolute_difference_as_percent_of_the_mean_size": 3.6, "mean_absolute_difference_in_changes_between_members_as_percent_of_their_mean_size": 0.8}}}, {"quantity": "barrier for exchange with a surface atom, in eV", "methods_and_checks": ["Plane-wave PAW in the DFT code. Sites and paths were searched on a learned potential that was corrected to each member's first method, and were converged in every semilocal one, while any hybrid's values are single points. In an exchange the adatom takes a surface atom's place, and that atom becomes the adatom. On flat faces, mostly of metals, r²SCAN+rVV10's barriers have a median error of 26% against 87 measurements, which misses our mark of 20%."], "members": [{"member": "Mo(100)", "note": "Its own record lists a doubt.", "PBEsol": 1.545, "r²SCAN+rVV10": 1.49, "RPBE": 1.484}, {"member": "Mo(211)", "note": "Its own record lists a doubt.", "r²SCAN+rVV10": 1.568, "PBEsol": 1.507, "RPBE": 1.408}], "agreement": {"margin": 0.02, "all methods": {"on_each_member's_sign": {"agree": 2, "disagree": 0}, "on_each_pair's_order": {"agree": 0, "disagree": 1}}, "r²SCAN+rVV10 against PBEsol": {"on_each_member's_sign": {"agree": 2, "disagree": 0}, "on_each_pair's_order": {"agree": 0, "disagree": 1}, "mean_difference": 0.003, "mean_absolute_difference_as_percent_of_the_mean_size": 3.8, "mean_absolute_difference_in_changes_between_members_as_percent_of_their_mean_size": 305.3}, "RPBE against PBEsol": {"on_each_member's_sign": {"agree": 2, "disagree": 0}, "on_each_pair's_order": {"agree": 1, "disagree": 0}, "mean_difference": -0.08, "mean_absolute_difference_as_percent_of_the_mean_size": 5.2, "mean_absolute_difference_in_changes_between_members_as_percent_of_their_mean_size": 100.0}}}, {"quantity": "adsorption energy, in eV", "methods_and_checks": ["Plane-wave PAW in the DFT code. Sites and paths were searched on a learned potential that was corrected to each member's first method, and were converged in every semilocal one, while any hybrid's values are single points. An adsorption energy is from the clean slab and the free atom, and is negative where the atom binds. Against 26 measured adsorption energies of metal atoms, nearly all on metals, r²SCAN+rVV10's median error is 26% (0.53 eV; always guessing the measured median gives 15%), and it binds too strongly in 21. That misses our mark of 10%."], "members": [{"member": "Mo(100)", "note": "Its own record lists a doubt.", "PBEsol": -7.662, "r²SCAN+rVV10": -6.915, "RPBE": -6.265}, {"member": "Mo(110)", "r²SCAN+rVV10": -6.282, "PBEsol": -6.692, "RPBE": -5.541}, {"member": "Mo(211)", "note": "Its own record lists a doubt.", "r²SCAN+rVV10": -6.876, "PBEsol": -7.327, "RPBE": -6.054}], "agreement": {"margin": 0.02, "all methods": {"on_each_member's_sign": {"agree": 3, "disagree": 0}, "on_each_pair's_order": {"agree": 3, "disagree": 0}}, "r²SCAN+rVV10 against PBEsol": {"on_each_member's_sign": {"agree": 3, "disagree": 0}, "on_each_pair's_order": {"agree": 3, "disagree": 0}, "mean_difference": 0.536, "mean_absolute_difference_as_percent_of_the_mean_size": 7.4, "mean_absolute_difference_in_changes_between_members_as_percent_of_their_mean_size": 34.7}, "RPBE against PBEsol": {"on_each_member's_sign": {"agree": 3, "disagree": 0}, "on_each_pair's_order": {"agree": 3, "disagree": 0}, "mean_difference": 1.27, "mean_absolute_difference_as_percent_of_the_mean_size": 17.6, "mean_absolute_difference_in_changes_between_members_as_percent_of_their_mean_size": 25.4}}}]}